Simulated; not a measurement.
{"formula": "MgScInS4", "space_group": "Imma", "property": "orbital make-up of the electronic states", "method": {"name": "r²SCAN, with Löwdin's projections of the states", "program": "our DFT code", "known_error": "In our tests on 61 crystals, our DFT code and VASP agreed within 0.05 eV on a centre and 1 point on a share nine times in ten, but another choice of orbitals often changes a share by 10 to 60% of itself, and typically moves a centre by 0.1 eV, or by 0.3 for an early metal's d and 0.7 for a metal's p."}, "notes": ["Our DFT code projects the states on free atoms' orbitals, made orthogonal by Löwdin's method, and our own script averages over energy, so counts and shares are approximate.", "A shell's centre is the mean energy of the middle 80% of its filled states, over all its element's atoms, and its marks are the means around their 10% and 90% points. Its count includes its share of the bonds, so a formally empty shell has one too.", "Energies are from the valence-band top, and states are counted down to −17 eV. A shell may have gaps between its marks, so its centre is a mean and needn't be a level. Weight in a distant band can pull a mark far out, and the centre too.", "The shares of the highest filled and the lowest empty state are means over any states that are degenerate with them. Those within 0.3 eV can differ, since a flatter band nearby can outweigh that state.", "The rest of the states lies in shells that aren't named, such as most elements' outer s, or in no orbital, as between the atoms. Most metals' empty p shells aren't projected on, so their neighbours' counts and shares take in part of that weight.", "The d shell of Sc is wide enough to take in part of the neighbours' states, so its weight in the filled states can be too high.", "These states are calculated without spin–orbit coupling, which would split In 5p.", "The remaining notes are on the crystal's structure and ground state.", "The gap in r²SCAN is typically 20 to 30% too narrow, by our tests."], "structure": {"cell": {"a": 7.534, "b": 7.568, "c": 10.73}, "sites": [["Mg", "4c", 0.25, 0.25, 0.25], ["Sc", "4a", 0, 0, 0], ["In", "4e", 0, 0.25, 0.6333], ["S", "8h", 0, 0.0198, 0.2393], ["S", "8i", 0.2349, 0.25, 0.0064]], "relaxed_in": "r²SCAN", "starting_structure": "a calculated one from the Alexandria database"}, "values": {"filled_shells": {"Sc 3d": {"electrons_per_atom": 1.5, "centre_eV": null, "lower_mark_eV": null, "upper_mark_eV": -1.0}, "In 5s": {"electrons_per_atom": 0.9, "centre_eV": -6.43, "lower_mark_eV": -12.3, "upper_mark_eV": -3.7}, "In 5p": {"electrons_per_atom": 1.5, "centre_eV": null, "lower_mark_eV": null, "upper_mark_eV": -1.7}, "S 3p": {"electrons_per_atom": 5.0, "centre_eV": -1.94, "lower_mark_eV": -4.0, "upper_mark_eV": -0.6}}, "shares_within_0.3_eV_of_the_valence_band_top_percent": {"S 3p": 96, "Sc 3d": 1, "In 5p": 1, "the rest": 2}, "shares_within_0.3_eV_of_the_conduction_band_bottom_percent": {"Sc 3d": 46, "In 5s": 30, "S 3p": 11, "In 5p": 1, "the rest": 12}, "shares_of_the_highest_filled_state_percent": {"S 3p": 98, "the rest": 2}, "shares_of_the_lowest_empty_state_percent": {"Sc 3d": 44, "In 5s": 34, "S 3p": 8, "the rest": 14}}, "ground_state": {"method": "r²SCAN", "program": "our DFT code", "energy_above_hull_meV_per_atom": 9, "magnetic_order": "none"}, "notes_on_the_results": {"notes": ["Part of Sc 3d lies far down, among the s bands, which pull its lower mark down to −9.3 eV, and can pull its centre too, which comes out at −2.59 eV, so neither is given as a value.", "Part of In 5p lies far down, among the s bands, which pull its lower mark down to −11.9 eV, and can pull its centre too, which comes out at −5.72 eV, so neither is given as a value."]}, "run_times": {"this_property": ["Our DFT code, r²SCAN single point with density of states (14 atoms, 5×5×5 k-mesh, 11×11×11 k-mesh for the density of states): 27 s on 16 vCPUs (AMD EPYC)."]}}